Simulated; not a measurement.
{"formula": "Ba2CePtO6", "space_group": "Fm-3m", "property": "electronic permittivity and Born charges", "method": {"name": "HSE06 perturbation theory, with the ions held, on the structure from r²SCAN", "program": "dft", "known_error": "In our tests of HSE06 on 19 crystals without moments, the electronic permittivity was typically 2% from the measured one, and at worst 35% too low."}, "notes": ["The indices and the reflectance, at normal incidence, hold well below the gap and above the vibrations, and the polarisability is by Clausius and Mossotti's relation.", "Tensors have x along a and y in the plane of a and b, and a Born tensor is that of the atom at its site's listed position, with a row for each direction of the field.", "The structure's stability wasn't tested in HSE06.", "The values leave out spin–orbit coupling.", "The remaining notes are on the crystal's structure and ground state.", "In our tests on compounds of Rh, Ir, Pd, Pt or Au with oxygen or a halogen, the gap in r²SCAN was typically 30 to 50% narrower than HSE06's, which may itself be too wide.", "With spin–orbit coupling a gap in r²SCAN is usually too narrow, so it needn't be nearer the real one than the gap without."], "values": {"electronic_permittivity": 5.39, "refractive_index": 2.32, "principal_refractive_indices": [2.321, 2.321, 2.321], "birefringence": 0.0, "reflectance_below_the_gap": 0.158, "electronic_polarisability_Å3_per_formula_unit": 21.3, "electronic_permittivity_tensor": [[5.39, 0, 0], [0, 5.39, 0], [0, 0, 5.39]], "born_charges_e": [{"site": "Ba", "mean": 2.76}, {"site": "Ce", "mean": 6.53}, {"site": "Pt", "mean": 3.55}, {"site": "O", "mean": -2.6, "tensor": [[-4.81, 0, 0], [0, -1.49, 0], [0, 0, -1.49]]}]}, "structure": {"cell": {"a": 8.437}, "sites": [["Ba", "8c", 0.25, 0.25, 0.25], ["Ce", "4a", 0, 0, 0], ["Pt", "4b", 0.5, 0.5, 0.5], ["O", "24e", 0.2615, 0, 0]], "relaxed_in": "r²SCAN", "starting_structure": "a measured one from the Crystallography Open Database"}, "ground_state": {"method": "r²SCAN", "program": "dft", "energy_above_hull_meV_per_atom": 0, "magnetic_order": "none"}, "run_times": {"this_property": ["HSE06 single point (10 atoms, 3×3×3 k-mesh): 12 s on 16 vCPUs (Intel Xeon).", "HSE06 DFPT permittivity and Born charges with their ground state (10 atoms, 3×3×3 k-mesh, 4×4×4 k-mesh for the field's response in a reduced basis, 8×8×8 k-mesh for the sum of the electric susceptibility, 2×2×2 k-mesh for the exact exchange in that response): 4.0 min on 16 vCPUs (Intel Xeon).", "Together these used 68 vCPU-minutes."]}}